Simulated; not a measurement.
{"formula": "Ta3V8Pt", "space_group": "R3m", "property": "relaxed structure and formation energy", "method": {"name": "r²SCAN", "program": "dft", "known_error": "On alloys and other crystals with few anions or none in our tests, it missed measured formation enthalpies by 0.05 eV per atom and volumes by 1.5% on average. Its competing phases and elements may have used any of our builds. Put on one zero, their energies agreed within 0.13 meV per atom in nine of ten, but about one magnetic run in fifty ended in another state."}, "notes": ["A learned potential took the relaxation's first steps, and DFT finished it. No distortion of lower symmetry was looked for, except any that an order of spins or orbitals brings, so the crystal may be unstable against one.", "The values with spin–orbit coupling rest on a further run, with no atom moved. All the others leave it out.", "The hull is built from a list of measured and predicted phases of these elements, in the same method. Most of those were relaxed by a learned potential and then loosely by DFT, which in a few left the potential's cell as it was.", "In our tests the cohesive energies of 22 transition metals missed by 0.4 eV per atom on average, and a compound carries its elements' errors in proportion.", "The states at the Fermi level are averaged over about 0.1 eV.", "A label such as Ta1 counts that element's sites, in the structure's order.", "The formation energy is relative to bcc Ta, bcc V and fcc Pt.", "Our list of phases has no other structure of this formula, so none was compared."], "values": {"formation_energy_eV_per_atom": -0.178, "energy_above_hull_meV_per_atom": 86, "cohesive_energy_eV_per_atom": 5.76, "band_gap_eV": 0.0, "states_at_fermi_level_per_eV_per_atom": 0.88, "unenhanced_sommerfeld_coefficient_mJ_per_K2_per_mol_of_atoms": 2.07, "density_g_per_cm3": 10.86, "volume_Å3_per_atom": 14.6, "magnetic_order": "none", "formation_energy_with_spin_orbit_eV_per_atom": -0.184, "band_gap_with_spin_orbit_eV": 0.0, "states_at_fermi_level_with_spin_orbit_per_eV_per_atom": 0.87, "dimensions_of_bonding": 3, "is_polar": true, "nearest_neighbours_Å": {"V–V": 2.45, "Ta–V": 2.9, "V–Pt": 2.9}, "neighbours": {"Ta1": "12 V (9 at 2.90 and 3 at 2.94 Å), 1 Ta at 3.00 Å and 3 Pt at 3.08 Å", "Ta2": "12 V (3 at 2.93 and 9 at 2.94 Å) and 4 Ta (1 at 3.00 and 3 at 3.06 Å)", "Ta3": "12 V (3 at 2.91, 3 at 2.93 and 6 at 2.95 Å), 1 Pt at 3.01 Å and 3 Ta at 3.06 Å", "V1": "6 V (3 at 2.45 and 3 at 2.46 Å), 3 Ta at 2.94 Å and 3 Pt at 2.94 Å [icosahedron]", "V2": "6 V (3 at 2.48 and 3 at 2.53 Å) and 6 Ta (3 at 2.93 and 3 at 2.94 Å) [icosahedron]", "V3": "6 V (1 at 2.45, 2 at 2.48 and 3 at 2.53 Å), 5 Ta (2 at 2.90, 1 at 2.91 and 2 at 2.94 Å) and 1 Pt at 2.91 Å [icosahedron]", "V4": "6 V at 2.46 to 2.51 Å, 2 Pt at 2.90 Å and 4 Ta (1 at 2.90, 1 at 2.93 and 2 at 2.95 Å) [icosahedron]", "Pt": "12 V (6 at 2.90, 3 at 2.91 and 3 at 2.94 Å) and 4 Ta (1 at 3.01 and 3 at 3.08 Å)"}, "lowest_mixture_of_other_formulas": [{"formula": "TaV2", "space_group": "P6_3/mmc", "share_of_atoms": 0.531, "formation_energy_eV_per_atom": -0.136, "structure_is_by_analogy": true}, {"formula": "V13Pt3", "space_group": "Fm-3", "share_of_atoms": 0.25, "formation_energy_eV_per_atom": -0.419, "structure_is_from": "our own calculations"}, {"formula": "Ta2V3Pt", "space_group": "P6_3/mmc", "share_of_atoms": 0.219, "formation_energy_eV_per_atom": -0.397, "structure_is_by_analogy": true}], "energy_above_that_mixture_meV_per_atom": 86}, "structure": {"cell": {"a": 5.009, "c": 24.186}, "sites": [["Ta", "3a", 0, 0, 0], ["Ta", "3a", 0, 0, 0.1239], ["Ta", "3a", 0, 0, 0.4982], ["V", "3a", 0, 0, 0.3116], ["V", "3a", 0, 0, 0.8124], ["V", "9b", 0.1653, 0.8347, 0.3937], ["V", "9b", 0.1666, 0.8334, 0.896], ["Pt", "3a", 0, 0, 0.6228]], "relaxed_in": "r²SCAN", "before_relaxation": {"source": "a calculated one from the Alexandria database", "space_group": "R3m", "cell": {"a": 5.035, "c": 24.33}, "sites": [["Ta", "3a", 0, 0, 0], ["Ta", "3a", 0, 0, 0.1238], ["Ta", "3a", 0, 0, 0.4982], ["V", "3a", 0, 0, 0.3116], ["V", "3a", 0, 0, 0.8121], ["V", "9b", 0.1652, 0.8348, 0.3938], ["V", "9b", 0.1665, 0.8335, 0.8958], ["Pt", "3a", 0, 0, 0.6227]]}}, "notes_on_the_results": {"notes": ["The TaV₂ in the mixture lies 15 meV per atom below a measured form, which is in space group Fd-3m (COD 1527465).", "No lower state came from starting with parallel or opposed spins."]}, "run_times": {"relaxation_and_ground_state": ["The learned potential PET-OMat, first guess at the structure, which DFT may not use (12 atoms): 13 s on 4 vCPUs (AMD EPYC).", "r²SCAN single point, 14 runs (12 atoms): from 13 s (196 k-points, light settings) to 63 s (196 k-points, spin-polarised, light settings) on 4 vCPUs, summing to 8.3 min.", "r²SCAN single point, 5 runs (spin-polarised, light settings): from 17 s (12 atoms, 196 k-points) to 2.4 min (24 atoms, 128 k-points) on 16 vCPUs, summing to 5.5 min.", "r²SCAN relaxation (12 atoms, 256 k-points, 5 steps): 13 s on 16 vCPUs (AMD EPYC).", "r²SCAN single point with band energies (12 atoms, 256 k-points, bands at 150 k-points): 20 s on 16 vCPUs (Intel Xeon).", "r²SCAN single point with density of states (12 atoms, 108 k-points, 864-point k-mesh for the density of states): 14 s on 16 vCPUs (Intel Xeon).", "r²SCAN+SOC single point with density of states (12 atoms, 108 k-points, 864-point k-mesh for the density of states): 22 s on 16 vCPUs (AMD EPYC).", "Together these used 2.3 vCPU-hours."]}}